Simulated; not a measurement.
{"material": "amorphous Co₆₉B₂₄Zr₇", "nominal_atomic_percent": {"B": 24.0, "Co": 69.0, "Zr": 7.0}, "how_its_cells_were_made": "The learned potential PET-OMat-S 1.0 cooled 4 melts of about 100 atoms (starting temperature 2400 to 2600 K) at 66 to 70 K/ps, with its pressure corrected to DFT's, to 45% of their starting temperature, and then to 300 K in a few ps. VASP, in r²SCAN at one k-point, with collinear spin from a ferromagnetic start, then relaxed each glass's atoms and volume at 0 K. So fast a quench leaves more disorder than a real glass has, and the composition may really crystallise or unmix.", "cell": "Number 1 of 4. One cell's values scatter about the glass's.", "atoms_in_the_cell": {"B": 24, "Co": 68, "Zr": 7}, "structure": {"method": "A learned potential's quench, relaxed in r²SCAN by VASP.", "cubic_cell_side_angstrom": 10.028, "positions_angstrom": {"B": [[8.61, 8.89, 2.22], [9.34, 4.99, 3.74], [6.96, 6.38, 6.55], [3.25, 2.54, 5.74], [1.76, 6.34, 8.99], [4.38, 6.83, 7.98], [6.76, 5.67, 1.64], [0.16, 6.48, 4.36], [7.02, 3.0, 5.55], [1.39, 5.99, 5.57], [4.69, 8.5, 2.19], [2.96, 3.27, 9.55], [3.13, 5.8, 5.18], [8.4, 2.46, 2.19], [0.06, 0.73, 9.92], [0.11, 4.3, 0.39], [3.12, 1.77, 0.62], [5.66, 4.88, 0.18], [1.6, 9.67, 4.64], [5.05, 3.16, 2.83], [9.23, 0.79, 6.91], [1.63, 8.12, 1.95], [3.03, 5.44, 2.98], [0.54, 3.58, 7.17]], "Co": [[8.44, 6.88, 3.42], [0.43, 6.44, 2.12], [6.31, 1.98, 7.18], [10.0, 6.25, 9.84], [4.8, 5.1, 2.04], [5.92, 9.88, 5.93], [9.68, 9.68, 5.4], [4.6, 3.21, 0.64], [5.32, 9.58, 3.78], [2.07, 7.02, 3.83], [8.74, 7.29, 5.82], [8.53, 0.65, 1.12], [9.1, 4.31, 8.37], [9.18, 0.89, 3.33], [3.35, 7.08, 1.7], [7.75, 9.16, 4.02], [2.81, 3.08, 2.47], [6.31, 7.34, 2.71], [2.35, 2.33, 7.72], [1.39, 4.68, 3.84], [7.2, 4.48, 6.88], [2.0, 0.39, 9.33], [8.19, 7.24, 1.08], [3.03, 9.03, 3.12], [1.54, 4.41, 8.74], [4.45, 6.73, 3.86], [7.83, 8.9, 9.47], [4.3, 1.55, 8.99], [4.96, 6.04, 6.13], [6.77, 1.47, 3.05], [3.91, 4.05, 4.39], [8.7, 2.74, 6.68], [0.33, 6.14, 7.42], [3.18, 0.98, 4.48], [0.09, 8.77, 0.8], [5.9, 10.01, 8.52], [1.83, 0.24, 6.65], [6.41, 7.68, 5.09], [3.7, 8.99, 8.36], [1.04, 7.92, 5.76], [2.23, 7.94, 9.96], [6.71, 3.51, 1.65], [7.69, 5.21, 9.91], [0.29, 3.18, 2.37], [7.88, 9.26, 6.98], [6.58, 9.43, 1.68], [6.29, 1.35, 0.41], [8.42, 3.18, 4.04], [8.15, 6.83, 8.21], [6.68, 3.25, 9.07], [8.06, 1.08, 8.69], [2.66, 6.46, 7.25], [2.11, 4.21, 6.16], [4.14, 1.0, 6.77], [7.8, 1.12, 5.31], [8.67, 4.79, 1.92], [9.62, 4.79, 5.69], [4.05, 9.77, 0.65], [3.67, 5.58, 9.6], [0.19, 1.84, 8.25], [5.31, 2.13, 4.8], [2.0, 4.86, 1.16], [5.97, 5.7, 8.39], [5.97, 7.95, 7.45], [1.24, 2.53, 0.28], [4.42, 1.25, 2.35], [0.28, 8.59, 3.39], [8.77, 2.85, 0.26]], "Zr": [[3.63, 8.42, 5.75], [0.77, 2.2, 5.03], [1.5, 0.67, 2.12], [0.27, 8.71, 8.13], [5.57, 7.48, 0.1], [4.42, 3.93, 7.5], [6.59, 4.99, 4.18]]}}, "density": {"method": "The volume that VASP's r²SCAN gave after the learned potential's quench.", "known_error": "Against 31 measured amorphous metals it was 3% high on average, and its root-mean-square error in a change was 9%.", "g_per_cm3": 8.08}}